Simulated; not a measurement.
{"formula": "RbCl", "space_group": "Fm-3m", "property": "sound speeds, the Debye temperature, and rough estimates of the thermal conductivity", "method": {"name": "Christoffel's equation for sound, starting from the crystal as relaxed in rVV10", "program": "VASP 6.6.1", "run_in": "rVV10", "by_quantity": ["Debye temperature, longitudinal speed of sound, transverse speed of sound: rVV10, from the elastic constants"], "in_general": "The elastic constants, from strained cells in the ground state's own method, give the speeds and the Debye temperature. Cahill's model gives the conductivity of a glass, and Slack's formula a rough one for the crystal, with no scattering calculated and the anharmonicity guessed from Poisson's ratio. In our test on 51 measured crystals, with r²SCAN's elastic constants, Slack's was typically off by a factor of 2.6, either way. The ground state's own program gives the stresses. Our own scripts fit the elastic constants to them, and apply the published formulas."}, "values": {"longitudinal_sound_speed_of_a_polycrystal_in_km/s": 3.29, "shear_sound_speed_of_a_polycrystal_in_km/s": 1.76, "Debye_mean_of_the_sound_speeds_in_km/s": 1.83, "highest_sound_speed_in_any_direction_in_km/s": 4.09, "lowest_sound_speed_in_any_direction_in_km/s": 1.24, "acoustic_impedance_of_a_polycrystal_in_MRayl": 9.4, "Debye_temperature_from_the_elastic_constants_in_K": 166, "least_lattice_thermal_conductivity_at_300_K_by_Cahill's_model_in_W/(m_K)": 0.34, "lattice_thermal_conductivity_at_300_K_by_Slack's_formula_in_W/(m_K)": 1.9}, "structure": {"cell": {"a": 6.549}, "sites": [["Rb", "4a", 0, 0, 0], ["Cl", "4b", 0.5, 0.5, 0.5]], "relaxed_in": "rVV10", "starting_structure": "a measured one from the Crystallography Open Database"}, "notes_on_the_results": {"notes": ["Sound, from the elastic constants by VASP's rVV10: in a polycrystal 3.29 km/s lengthwise and 1.76 in shear, from a bulk modulus of 19.1 GPa, a shear modulus of 8.8 GPa and a density of 2.86 g/cm³. Its acoustic impedance is 9.4 MRayl.", "The three waves' speeds in km/s are 4.09, 1.24 and 1.24 along a. Over all directions they range from 1.24 to 4.09.", "Debye temperature: 166 K, from a mean speed of 1.83 km/s, which is over the single crystal's directions and weights the slowest waves most.", "Cahill's model gives 0.34 W/(m K) at 300 K for the conductivity that its lattice would have as a glass, which is roughly the least that it could have.", "Slack's formula gives 1.9 W/(m K) at 300 K, for 2 atoms in the primitive cell and a Grüneisen parameter of 1.77, which is only guessed from Poisson's ratio, 0.30. No scattering of phonons was calculated."]}, "run_times": {"this_calculation": ["The learned potential PET-OMat, finite-difference Hessian to precondition DFT's relaxation, 2 runs (2 atoms): 1 s each on 4 vCPUs (AMD EPYC).", "VASP, rVV10 relaxation in a fixed cell for the elastic constants, 2 runs (2 atoms, 7×7×7 k-mesh, 1 step): 22 to 24 s each on 16 vCPUs (AMD EPYC).", "Together these used 12 vCPU-minutes."]}}